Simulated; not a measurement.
{"formula": "C7H8N2O4", "space_group": "P-1", "property": "electric field gradients and quadrupole couplings", "method": {"name": "r²SCAN+rVV10", "program": "dft", "known_error": "In our tests on 74 crystals, 83 quadrupole couplings of various elements lay typically 10% from the measured ones, and within 25% four times in five, though small ones can be far off."}, "notes": ["The gradients are for atoms at rest. Vzz is the tensor's principal value of largest size. A coupling is the size of eQVzz/h, for the isotope's tabulated quadrupole moment Q (Stone, IAEA, INDC(NDS)-0833, 2021). A site's number counts its element's sites in the structure's order.", "Our tests had no ²H, and no ¹⁴N in a molecule. Where water or a CH₃, NH₃ or NH₄ group turns, a measured coupling is an average, and can be far smaller.", "The remaining notes are on the crystal's structure and ground state.", "In a crystal of molecules, the gap in r²SCAN+rVV10 was typically 35 to 45% narrower than by G₀W₀ in our tests."], "caution": "Some of these results are doubtful; see the notes after them.", "values": {"sites": {"C1": {"Vzz_1e21_V_per_m2": 3.11, "asymmetry": 0.56}, "C2": {"Vzz_1e21_V_per_m2": 3.52, "asymmetry": 0.75}, "C3": {"Vzz_1e21_V_per_m2": 3.6, "asymmetry": 0.39}, "C4": {"Vzz_1e21_V_per_m2": -2.58, "asymmetry": 0.34}, "C5": {"Vzz_1e21_V_per_m2": -2.52, "asymmetry": 0.36}, "C6": {"Vzz_1e21_V_per_m2": 3.68, "asymmetry": 0.31}, "C7": {"Vzz_1e21_V_per_m2": -2.29, "asymmetry": 0.23}, "H1": {"Vzz_1e21_V_per_m2": 2.87, "asymmetry": 0.04, "isotope": "2H", "quadrupole_coupling_size_MHz": 0.198, "highest_NQR_line_MHz": 0.151}, "H2": {"Vzz_1e21_V_per_m2": 2.77, "asymmetry": 0.04, "isotope": "2H", "quadrupole_coupling_size_MHz": 0.191, "highest_NQR_line_MHz": 0.145}, "H3": {"Vzz_1e21_V_per_m2": 2.89, "asymmetry": 0.1, "isotope": "2H", "quadrupole_coupling_size_MHz": 0.2, "highest_NQR_line_MHz": 0.155}, "H4": {"Vzz_1e21_V_per_m2": 2.95, "asymmetry": 0.09, "isotope": "2H", "quadrupole_coupling_size_MHz": 0.204, "highest_NQR_line_MHz": 0.158}, "H5": {"Vzz_1e21_V_per_m2": 1.69, "asymmetry": 0.18, "isotope": "2H", "quadrupole_coupling_size_MHz": 0.117, "highest_NQR_line_MHz": 0.093}, "H6": {"Vzz_1e21_V_per_m2": 1.94, "asymmetry": 0.17, "isotope": "2H", "quadrupole_coupling_size_MHz": 0.134, "highest_NQR_line_MHz": 0.106}, "H7": {"Vzz_1e21_V_per_m2": 2.58, "asymmetry": 0.16, "isotope": "2H", "quadrupole_coupling_size_MHz": 0.178, "highest_NQR_line_MHz": 0.141}, "H8": {"Vzz_1e21_V_per_m2": 2.86, "asymmetry": 0.1, "isotope": "2H", "quadrupole_coupling_size_MHz": 0.198, "highest_NQR_line_MHz": 0.153}, "O1": {"Vzz_1e21_V_per_m2": -15.3, "asymmetry": 0.07, "isotope": "17O", "quadrupole_coupling_size_MHz": 9.47, "highest_NQR_line_MHz": 2.84}, "O2": {"Vzz_1e21_V_per_m2": 11.9, "asymmetry": 0.1, "isotope": "17O", "quadrupole_coupling_size_MHz": 7.38, "highest_NQR_line_MHz": 2.21}, "O3": {"Vzz_1e21_V_per_m2": -13.7, "asymmetry": 0.33, "isotope": "17O", "quadrupole_coupling_size_MHz": 8.45, "highest_NQR_line_MHz": 2.48}, "O4": {"Vzz_1e21_V_per_m2": -10.6, "asymmetry": 0.96, "isotope": "17O", "quadrupole_coupling_size_MHz": 6.56, "highest_NQR_line_MHz": 1.75}, "N1": {"Vzz_1e21_V_per_m2": 3.18, "asymmetry": 0.5, "Vzz_axis": "at 88° to the line to its nearest atom, an H", "isotope": "14N", "quadrupole_coupling_size_MHz": 1.57, "highest_NQR_line_MHz": 1.37}, "N2": {"Vzz_1e21_V_per_m2": -3.07, "asymmetry": 0.99, "isotope": "14N", "quadrupole_coupling_size_MHz": 1.52, "highest_NQR_line_MHz": 1.51}}}, "structure": {"cell": {"a": 7.432, "b": 7.397, "c": 8.222, "alpha": 71.98, "beta": 82.66, "gamma": 65.68}, "sites": [["C", "2i", 0.0716, 0.3731, 0.298], ["C", "2i", 0.1267, 0.6169, 0.7253], ["C", "2i", 0.166, 0.2843, 0.4476], ["C", "2i", 0.1857, 0.0948, 0.0236], ["C", "2i", 0.1902, 0.9418, 0.1691], ["C", "2i", 0.3665, 0.271, 0.4719], ["C", "2i", 0.3873, 0.7973, 0.9804], ["H", "2i", 0.0978, 0.2149, 0.5601], ["H", "2i", 0.1387, 0.4405, 0.1835], ["H", "2i", 0.1102, 0.2602, -0.0063], ["H", "2i", 0.1229, 0.9463, 0.2924], ["H", "2i", 0.3474, 0.6785, 0.6119], ["H", "2i", 0.3502, 0.0744, 0.7863], ["H", "2i", 0.3572, 0.6127, 0.2244], ["H", "2i", 0.4898, 0.6857, 0.9192], ["O", "2i", 0.2062, 0.5388, 0.8663], ["O", "2i", 0.2066, 0.6985, 0.5852], ["O", "2i", 0.4452, 0.1755, 0.6156], ["O", "2i", 0.449, 0.3572, 0.3442], ["N", "2i", 0.3096, 1.0005, 0.9082], ["N", "2i", 0.3162, 0.7586, 0.1384]], "relaxed_in": "r²SCAN+rVV10", "starting_structure": "a measured one from the Crystallography Open Database"}, "ground_state": {"method": "r²SCAN+rVV10", "program": "dft", "energy_above_hull_meV_per_atom": 203, "magnetic_order": "none"}, "notes_on_the_results": {"notes": ["By Löwdin's projections, N1's p orbital along the axis of Vzz holds 1.18 electrons, and the two across it 1.39 each on average; N2's p orbital along the axis of Vzz holds 1.44 electrons, and the two across it 1.26 each on average. These counts move charge from anions to cations, so they compare only between sites with like neighbours, and to about 0.03 electron. In our tests such counts followed large changes of a gradient, but not always those of about 10%.", "Where the asymmetry is near 1, Vzz's sign and axis say little.", "The remaining notes are on the crystal's structure and ground state.", "Its volume ends 7% smaller than in the measured structure from which it began. The calculation leaves out thermal and zero-point expansion."]}, "run_times": {"this_property": ["r²SCAN+rVV10 single point with electric field gradients (42 atoms, 120 k-points): 27 s on 16 vCPUs (Intel Xeon).", "r²SCAN+rVV10 single point (42 atoms, 120 k-points): 46 s on 16 vCPUs (Intel Xeon).", "Together these used 19 vCPU-minutes."]}}